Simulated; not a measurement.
{"formula": "MgCo4P12O36", "space_group": "P1", "property": "Bader charges", "method": {"name": "r²SCAN+U (U = 2.3 eV on Co), with Bader's analysis of the density", "program": "our DFT code", "known_error": "In our tests on over 100 crystals, our DFT code's and VASP's mean charges of an element differed by 0.01 e in the median, and by about 0.3 e at most, in perchlorates, where our DFT code's match a calculation with all the electrons."}, "notes": ["Sites are numbered by element in the order of the structure's list, and are given only where an element's atoms differ by 0.05 e or more.", "A Bader charge is not an oxidation state: in a salt it's usually smaller, and in an alloy it also counts how the atoms share the space.", "Our own script averages the atoms' charges, and gives any maximum of the density on a bond between two like atoms of a non-metal or metalloid to those atoms.", "The remaining notes are on the crystal's structure and ground state.", "In our tests on oxides, the gap in r²SCAN with a U missed measured ones by 0.5 eV on average, and was about as often too wide as too narrow.", "r²SCAN+U can choose the wrong magnetic order, or give one to a crystal that really has none."], "caution": "The crystal's structure or ground state is in some doubt; see the notes after the results.", "structure": {"cell": {"a": 8.509, "b": 8.565, "c": 8.713, "alpha": 90.8, "beta": 91.74, "gamma": 90.74}, "sites": [["Mg", "1a", 0, -0.004, 0.0042], ["Co", "1a", 0.1163, 0.7317, 0.3192], ["Co", "1a", 0.358, 0.4486, 0.8091], ["Co", "1a", 0.6178, 0.9429, 0.5925], ["Co", "1a", 0.8416, 0.2487, 0.1311], ["P", "1a", 0.0366, 0.2611, 0.7608], ["P", "1a", 0.1717, 0.0976, 0.2907], ["P", "1a", 0.1966, 0.7961, 0.8916], ["P", "1a", 0.2813, 0.4085, 0.4053], ["P", "1a", 0.3184, 0.0845, 0.7407], ["P", "1a", 0.4516, 0.9077, 0.2676], ["P", "1a", 0.5115, 0.4122, 0.1487], ["P", "1a", 0.6579, 0.579, 0.6499], ["P", "1a", 0.6668, 0.8923, -0.0004], ["P", "1a", 0.776, 0.2817, 0.5211], ["P", "1a", 0.7937, 0.6062, 0.1398], ["P", "1a", 0.9413, 0.7645, 0.6446], ["O", "1a", 0.0279, 0.8268, 0.803], ["O", "1a", 0.0606, 0.6969, 0.5467], ["O", "1a", 0.08, 0.1575, 0.1516], ["O", "1a", 0.0966, 0.9644, 0.3678], ["O", "1a", 0.1366, 0.3959, 0.8192], ["O", "1a", 0.1403, 0.8041, 0.0533], ["O", "1a", 0.1465, 0.1333, 0.6825], ["O", "1a", 0.1678, 0.5042, 0.3177], ["O", "1a", 0.2081, 0.2338, 0.4077], ["O", "1a", 0.2731, 0.9678, 0.8758], ["O", "1a", 0.2928, 0.6762, 0.8207], ["O", "1a", 0.332, 0.4435, 0.5672], ["O", "1a", 0.3414, 0.0545, 0.2306], ["O", "1a", 0.3566, 0.7712, 0.3118], ["O", "1a", 0.3888, 0.4681, 0.0355], ["O", "1a", 0.3937, 0.9966, 0.6142], ["O", "1a", 0.4002, 0.2213, 0.815], ["O", "1a", 0.4357, 0.379, 0.3094], ["O", "1a", 0.5148, 0.879, 0.0977], ["O", "1a", 0.5749, 0.5053, 0.7812], ["O", "1a", 0.5882, 0.9617, 0.3686], ["O", "1a", 0.5814, 0.7141, 0.5735], ["O", "1a", 0.6061, 0.2755, 0.1043], ["O", "1a", 0.6218, 0.9233, 0.8374], ["O", "1a", 0.6254, 0.5562, 0.2011], ["O", "1a", 0.6767, 0.169, 0.6055], ["O", "1a", 0.6954, 0.4501, 0.525], ["O", "1a", 0.7411, 0.7228, 0.0037], ["O", "1a", 0.7872, 0.0003, 0.0784], ["O", "1a", 0.8232, 0.2521, 0.3623], ["O", "1a", 0.8295, 0.6309, 0.7121], ["O", "1a", 0.8409, 0.8977, 0.5936], ["O", "1a", 0.8699, 0.4701, 0.0652], ["O", "1a", 0.8801, 0.6969, 0.2623], ["O", "1a", 0.9345, 0.3199, 0.6219], ["O", "1a", 0.9403, 0.1769, 0.8749]], "relaxed_in": "r²SCAN+U (U = 2.3 eV on Co)", "starting_structure": "a calculated one from the Materials Project"}, "values": {"mean_charges_e": {"Mg": 1.77, "Co": 1.74, "P": 3.88, "O": -1.53}, "charges_of_unlike_sites_e": {"Co1": 1.55, "Co2": 1.95, "Co3": 1.93, "Co4": 1.52, "O1": -1.62, "O2": -1.5, "O3": -1.58, "O4": -1.52, "O5": -1.45, "O6": -1.57, "O7": -1.6, "O8": -1.51, "O9": -1.61, "O10": -1.61, "O11": -1.49, "O12": -1.52, "O13": -1.6, "O14": -1.51, "O15": -1.46, "O16": -1.47, "O17": -1.47, "O18": -1.6, "O19": -1.6, "O20": -1.44, "O21": -1.45, "O22": -1.46, "O23": -1.51, "O24": -1.52, "O25": -1.6, "O26": -1.48, "O27": -1.59, "O28": -1.61, "O29": -1.58, "O30": -1.52, "O31": -1.59, "O32": -1.45, "O33": -1.51, "O34": -1.52, "O35": -1.6, "O36": -1.57}, "mean_basin_volumes_Å3": {"Mg": 4.9, "Co": 8.7, "P": 2.9, "O": 15.5}}, "ground_state": {"method": "r²SCAN+U", "program": "our DFT code", "energy_above_hull_meV_per_atom": 60, "magnetic_order": "ferrimagnetic", "kind_of_order_is_decided_in_this_method": false}, "notes_on_the_results": {"notes": ["The remaining notes are on the crystal's structure and ground state.", "The magnetic order is undecided, since the lowest states are too close to rank with confidence. Its opposed Co moments are equal, as in an antiferromagnet, and it counts as ferrimagnetic only because no symmetry relates their sites."]}, "run_times": {"this_property": ["Our DFT code, r²SCAN+U single point with Bader charges (53 atoms, 80 k-points, spin-polarised): 11 min on 16 vCPUs (Intel Xeon)."]}}